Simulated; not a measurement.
{"title": "HBr turning OH into H₂O, on GaAs(110), with one OH on each top Ga and one H on each top As", "sort": "an anion's removal by an acid", "process": "chemical etching, by neutral molecules or atoms in a vacuum, with no ions, light or solvent", "equation": "*Ga + *OH + HBr(g) → *Ga–Br + H₂O(g)", "notation": "A star marks an atom that is bound to the rest of the solid, a dot a dangling bond, and (g) one molecule or atom in the gas.", "surface": "GaAs(110), with one OH on each top Ga and one H on each top As.", "molecules": ["HBr, hydrogen bromide"], "series": [{"series": "A molecule parts over two of the surface's atoms (the proton's relay: none; the surface: GaAs(110), with one OH on each top Ga and one H on each top As; the atoms to which its halves are drawn: Ga and OH)", "what_changes": "the etchant", "here": "HBr"}, {"series": "A molecule parts over two of the surface's atoms (the etchant: HBr; the proton's relay: none; the atoms to which its halves are drawn: a cation and OH)", "what_changes": "the surface and its site", "here": "GaAs(110), with one OH on each top Ga and one H on each top As; Ga and OH"}], "method": {"slab": "The slab was cut from the bulk crystal, with 5 atomic layers and the same ending on its back. That and the lowest 2 atomic layers are held. The best arrangements from annealing with the learned potential PET-MAD-S were at most 0.01 eV lower in DFT. For this record DFT relaxed all but the 42 held atoms of the slab's 96 (Ga₃₀As₃₀H₂₄O₁₂), in a periodic cell of 11.98 by 11.30 Å at 90° (1.35 nm²) that is 27.5 Å high.", "dft": "Plane-wave PAW DFT, with a cutoff of 540 eV (around which the plane waves fade out), a 2×2 mesh of k-points shifted from Γ by 0.5 and 0.5 of a step, Gaussian smearing of 0.01 eV and a dipole correction. Each gas is one molecule in a box, at the same cutoff. Structures were converged on r²SCAN+rVV10's own forces, to 0.03 eV/Å unless a doubt says otherwise, by our optimiser, in which a learned potential only chooses the next point. Each energy is then a single point with a search for lower electronic states, magnetic ones included. The values in HSE06-D3(BJ), rev-vdW-DF2, RPBE and ωB97M-V are such single points on r²SCAN+rVV10's structures, and not those methods' own minima or saddles. RPBE has no dispersion term, so can put a state that dispersion binds, as it does a large adsorbed molecule, far too high.", "search": "Paths were searched with the potential PET-MAD (PET-MAD-S 1.6, learned from r²SCAN without spin), with D3(BJ) added. From 1 choice of reacting atoms it relaxed 160 poses with the bonds half made, tried to climb from 10 of them to saddles, and drove the bonds from 16 other starts, and found 23 paths, repeats included. 3 of the lowest paths were then tried in DFT. The record gives one that runs downhill from the gas if there is one, and otherwise the lowest, preferring those without side reactions. Each saddle has a negative curvature in DFT, and was followed down on both sides. A lower path, or another reaction altogether, may exist. Any barrier between the gas and the path's start wasn't searched for in DFT. Beside those counts, a second search from 28 new starts, with another learned potential, offered DFT one further path. The lowest product was also sought by a second search, from new starts.", "zero_point_terms": "They are harmonic, from the vibrations of 10 atoms at and around the reacting bonds, with all the others held.", "warnings": "The optimiser's points go through the program's interface for dynamics, which can warn of a trajectory's energy whenever the search jumps to an unrelated structure. A real change of electronic state at a given structure shows against its single point, and is then listed as a doubt."}, "known_errors": ["This sort of step hasn't been checked against measurements. Where 17 saddles from the same search were set against experiments, mostly for small molecules on silicon and metals, r²SCAN+rVV10's energy from the gas was off by 0.38 eV on average (70% of their mean size), and too low in 16.", "In a random 44 steps with a whole barrier, a harder search from another seed moved that by a mean 0.04 eV (3%), and lowered no highest saddle by over 0.05 eV, but in two it found only a barrier 0.3 or 0.5 eV (5 or 48%) higher. Of eight with a partial or stray path, it lowered one by 1.05 eV (75% of those barriers' mean). Of 11 with no barrier, it gave a saddle in one. ", "Energies are electronic ones, extrapolated to no smearing, with no zero-point, thermal or entropy terms and no spin–orbit coupling. They hold for this slab and coverage, and the slab's size wasn't varied for this case."], "doubts": ["Some of these results are doubtful; see the notes after them."], "reacting_bonds": {"mechanism_searched": "The molecule's Br goes to Ga. Its H goes to OH, which leaves as H₂O.", "site_and_mechanism": "over two bonded atoms", "bonds_to_form": ["Ga49–Br97", "O61–H98"], "bonds_to_break": ["Br97–H98"], "bonds_free_to_break_or_stay": ["O61–Ga49"]}, "outcome": "One saddle was found on the path. The step's largest rise is from the path's end to the products apart.", "values": [{"quantity": "barrier, for a later part of the step", "definition": "The energy of the saddle less that of the path's start.", "eV": {"r²SCAN+rVV10": 0.07, "HSE06-D3(BJ)": 0.08, "rev-vdW-DF2": 0.1, "RPBE": 0.23, "ωB97M-V": -0.01}, "agreement": "The slab's 4 methods with dispersion lie on both sides of zero, and span 0.11 eV.", "zero_point_term_to_add_eV": {"r²SCAN+rVV10": 0.01}}, {"quantity": "saddle's energy from the gas, for a later part of the step", "definition": "The energy of the saddle less that of the reactants apart. It's negative where the saddle lies below the gas's level.", "eV": {"r²SCAN+rVV10": -0.98, "HSE06-D3(BJ)": -1.04, "rev-vdW-DF2": -0.89, "RPBE": -0.2, "ωB97M-V": -0.88}, "agreement": "The slab's 4 methods with dispersion agree on the sign, and span 0.16 eV, or 16% of r²SCAN+rVV10's value. RPBE, without dispersion, has the same sign as r²SCAN+rVV10.", "zero_point_term_to_add_eV": {"r²SCAN+rVV10": 0.16}}, {"quantity": "reverse barrier, for a part of the step", "definition": "The energy of the saddle less that of the path's end.", "eV": {"r²SCAN+rVV10": 0.5, "HSE06-D3(BJ)": 0.59, "rev-vdW-DF2": 0.51, "RPBE": 0.73, "ωB97M-V": 0.53}, "agreement": "The slab's 4 methods with dispersion span 0.09 eV, or 18% of r²SCAN+rVV10's value.", "zero_point_term_to_add_eV": {"r²SCAN+rVV10": -0.02}}, {"quantity": "largest rise", "definition": "Each method's own largest rise from one state to a later one, between the reactants and the products, among the states that it calculated. In r²SCAN+rVV10 it's from the path's end to the products apart.", "eV": {"r²SCAN+rVV10": 0.52, "HSE06-D3(BJ)": 0.5, "rev-vdW-DF2": 0.48, "RPBE": 0.23, "ωB97M-V": 0.41}, "agreement": "The slab's 4 methods with dispersion span 0.11 eV, or 21% of r²SCAN+rVV10's value.", "zero_point_term_to_add_eV": {"r²SCAN+rVV10": -0.1}}, {"quantity": "reaction energy", "definition": "The energy of the products apart less that of the reactants apart. It's negative where the step releases energy. The surface after was relaxed from this path's end, and may not be in its lowest form.", "eV": {"r²SCAN+rVV10": -0.96, "HSE06-D3(BJ)": -1.13, "rev-vdW-DF2": -0.92, "RPBE": -0.78, "ωB97M-V": -1.0}, "agreement": "The slab's 4 methods with dispersion agree on the sign, and span 0.21 eV, or 22% of r²SCAN+rVV10's value. RPBE, without dispersion, has the same sign as r²SCAN+rVV10.", "zero_point_term_to_add_eV": {"r²SCAN+rVV10": 0.08}}, {"quantity": "reaction energy before anything leaves", "definition": "The energy of the path's end less that of the reactants apart.", "eV": {"r²SCAN+rVV10": -1.48, "HSE06-D3(BJ)": -1.63, "rev-vdW-DF2": -1.4, "RPBE": -0.93, "ωB97M-V": -1.42}, "agreement": "The slab's 4 methods with dispersion agree on the sign, and span 0.23 eV, or 16% of r²SCAN+rVV10's value. RPBE, without dispersion, has the same sign as r²SCAN+rVV10.", "zero_point_term_to_add_eV": {"r²SCAN+rVV10": 0.18}}, {"quantity": "desorption energy of what leaves", "definition": "The energy of the products apart less that of the path's end. It includes the surface's relaxation afterwards, and no barrier to it was searched for.", "eV": {"r²SCAN+rVV10": 0.52, "HSE06-D3(BJ)": 0.5, "rev-vdW-DF2": 0.48, "RPBE": 0.15, "ωB97M-V": 0.41}, "agreement": "The slab's 4 methods with dispersion agree on the sign, and span 0.11 eV, or 21% of r²SCAN+rVV10's value. RPBE, without dispersion, has the same sign as r²SCAN+rVV10.", "zero_point_term_to_add_eV": {"r²SCAN+rVV10": -0.1}}], "rate_constants": {"about": "log₁₀ of rates in s⁻¹ over one saddle at one site, by harmonic transition-state theory. Each takes its method's energies, and r²SCAN+rVV10's quantum vibrations of the atoms that the zero-point terms cover, with those under 50 cm⁻¹ raised to that. The spread is that of the methods with dispersion. It isn't the whole error, since tunnelling, other paths, anharmonic motion and the other atoms' entropy are left out. None is given where a barrier is too low for the theory, or from a molecule that the method binds by under 3kT. They haven't been checked against measurements, and aren't rates of growth or etching.", "tables": [{"of": "From the path's start over the saddle. The molecule can desorb instead, so this doesn't rank gases by how readily they react. That saddle is only a later part's, and an earlier one may lie higher. Another stretch of the step rises by more than this barrier, so the whole step can be slower.", "rates": [{"celsius": 25, "log10_per_second": {"r²SCAN+rVV10": 10.6, "HSE06-D3(BJ)": 10.6, "rev-vdW-DF2": 10.2, "RPBE": 8.0, "ωB97M-V": null}}, {"celsius": 250, "log10_per_second": {"r²SCAN+rVV10": 11.3, "HSE06-D3(BJ)": 11.2, "rev-vdW-DF2": 11.0, "RPBE": 9.8, "ωB97M-V": null}}, {"celsius": 600, "log10_per_second": {"r²SCAN+rVV10": 11.6, "HSE06-D3(BJ)": 11.6, "rev-vdW-DF2": 11.5, "RPBE": 10.7, "ωB97M-V": null}}]}, {"of": "Backwards from the path's end over the saddle. The molecule can desorb instead, so this doesn't rank gases by how readily they react. That saddle is only a later part's, and an earlier one may lie higher.", "rates": [{"celsius": 25, "log10_per_second": {"r²SCAN+rVV10": 3.7, "HSE06-D3(BJ)": 2.2, "rev-vdW-DF2": 3.5, "RPBE": null, "ωB97M-V": 3.2}, "spread_in_decades": 1.5}, {"celsius": 250, "log10_per_second": {"r²SCAN+rVV10": 7.1, "HSE06-D3(BJ)": 6.2, "rev-vdW-DF2": 6.9, "RPBE": null, "ωB97M-V": 6.7}, "spread_in_decades": 0.9}, {"celsius": 600, "log10_per_second": {"r²SCAN+rVV10": 8.8, "HSE06-D3(BJ)": 8.3, "rev-vdW-DF2": 8.7, "RPBE": null, "ωB97M-V": 8.6}, "spread_in_decades": 0.5}]}]}, "notes": ["A separate search over sites and conformers found no product of this equation alone that lies more than 0.05 eV below this path's.", "In the potential, 7 of the 23 paths that were found reached the product with no saddle."], "states": {"about": "All of these are r²SCAN+rVV10's, unless a key names another method. An atom's number is its place in the cell, and a bonded neighbour is any atom within about 1.3 times the sum of the covalent radii, which at a saddle can be a mere contact. Energies count from the surface before the step, with any arriving gas far away. An imaginary wavenumber is from DFT's curvature along a direction that the optimiser's model gave, so its size is a lower limit. Stiff vibrations are the harmonic ones above 1300 cm⁻¹, of the atoms around the reacting bonds alone. A slab's gap and edges are those of the whole thin slab at its k-points, surface states and underside included, so they aren't the material's own. Those points omit Γ, so they can overstate even the slab's gap, and serve only to compare states. Where a molecule has no bound empty level, its LUMO is a state of its box. The dipole is the whole cell's, and is positive where its positive end is on top.", "in_order": [{"state": "the surface before the step", "is": "a minimum", "lengths_Å": {"O61–Ga49": 1.81}, "stiff_vibrations_per_cm": [2223, 2225, 3815], "bonded_neighbours_Å": {"Ga49": "O61 1.81, As59 2.44, As55 2.44, As43 2.45", "O61": "H62 0.96, Ga49 1.81"}, "bader_charges_e": {"Ga49": 1.15, "O61": -1.22}, "gap_eV": {"r²SCAN+rVV10": 2.64, "HSE06-D3(BJ)": 3.11}, "band_edges_from_the_vacuum_eV": {"r²SCAN+rVV10": {"highest_filled": -5.56, "lowest_empty": -2.92}, "HSE06-D3(BJ)": {"highest_filled": -5.82, "lowest_empty": -2.71}}, "dipole_e_Å": 0.0}, {"state": "the arriving gas", "is": "a molecule of HBr", "lengths_Å": {"Br97–H98": 1.42}, "stiff_vibrations_per_cm": [2637], "bonded_neighbours_Å": {"Br97": "H98 1.42", "H98": "Br97 1.42"}, "bader_charges_e": {"Br97": -0.13, "H98": 0.13}, "homo_lumo_gap_eV": {"r²SCAN+rVV10": 6.8, "HSE06-D3(BJ)": 7.31}}, {"state": "the path's start", "is": "a minimum", "energy_eV": -1.06, "lengths_Å": {"Ga49–Br97": 4.17, "O61–H98": 1.02, "Br97–H98": 2.0, "O61–Ga49": 1.92}, "stiff_vibrations_per_cm": [1526, 2231, 2238, 2681, 3077], "bonded_neighbours_Å": {"Ga49": "O61 1.92, As55 2.41, As59 2.43, As43 2.44", "O61": "H62 1.00, H98 1.02, Ga49 1.92", "Br97": "none", "H98": "O61 1.02"}, "bader_charges_e": {"Ga49": 1.06, "O61": -1.3, "Br97": -0.67, "H98": 0.62, "sum over the atoms from the gas": -0.05}, "gap_eV": {"r²SCAN+rVV10": 2.59, "HSE06-D3(BJ)": 3.07}, "dipole_e_Å": -0.36}, {"state": "the saddle", "is": "a saddle", "energy_eV": -0.98, "lengths_Å": {"Ga49–Br97": 3.17, "O61–H98": 0.99, "Br97–H98": 2.15, "O61–Ga49": 1.99}, "angles_deg": {"H98–Br97–Ga49": 51, "O61–Ga49–Br97": 65, "Br97–H98–O61": 136, "Ga49–O61–H98": 107}, "imaginary_wavenumber_per_cm": 48, "stiff_vibrations_per_cm": [1560, 2230, 2236, 2720, 3273], "bonded_neighbours_Å": {"Ga49": "O61 1.99, As55 2.45, As43 2.45, As59 2.46", "O61": "H98 0.99, H62 1.02, Ga49 1.99", "Br97": "none", "H98": "O61 0.99"}, "bader_charges_e": {"Ga49": 1.09, "O61": -1.29, "Br97": -0.7, "H98": 0.62}, "gap_eV": {"r²SCAN+rVV10": 2.5, "HSE06-D3(BJ)": 2.98}, "dipole_e_Å": -0.22}, {"state": "the path's end", "is": "a minimum", "energy_eV": -1.48, "lengths_Å": {"Ga49–Br97": 2.36, "O61–H98": 0.96, "Br97–H98": 2.72, "O61–Ga49": 4.84}, "stiff_vibrations_per_cm": [1665, 2230, 2236, 3332, 3802], "bonded_neighbours_Å": {"Ga49": "Br97 2.36, As59 2.43, As55 2.44, As43 2.44", "O61": "H98 0.96, H62 0.99", "Br97": "Ga49 2.36", "H98": "O61 0.96"}, "bader_charges_e": {"Ga49": 0.94, "O61": -1.2, "Br97": -0.58, "H98": 0.57}, "gap_eV": {"r²SCAN+rVV10": 2.62, "HSE06-D3(BJ)": 3.09}, "dipole_e_Å": -0.14}, {"state": "the surface after the step", "is": "a minimum", "lengths_Å": {"Ga49–Br97": 2.35}, "stiff_vibrations_per_cm": [2228, 2229], "bonded_neighbours_Å": {"Ga49": "Br97 2.35, As59 2.43, As55 2.43, As43 2.45", "Br97": "Ga49 2.35"}, "bader_charges_e": {"Ga49": 0.94, "Br97": -0.56}, "gap_eV": {"r²SCAN+rVV10": 2.64, "HSE06-D3(BJ)": 3.11}, "band_edges_from_the_vacuum_eV": {"r²SCAN+rVV10": {"highest_filled": -5.66, "lowest_empty": -3.02}, "HSE06-D3(BJ)": {"highest_filled": -5.93, "lowest_empty": -2.81}}, "dipole_e_Å": -0.08}, {"state": "the leaving gas", "is": "a molecule of H₂O", "lengths_Å": {"O61–H98": 0.96}, "stiff_vibrations_per_cm": [1641, 3810, 3912], "bonded_neighbours_Å": {"O61": "H98 0.96, H62 0.96", "H98": "O61 0.96"}, "bader_charges_e": {"O61": -1.13, "H98": 0.57}, "homo_lumo_gap_eV": {"r²SCAN+rVV10": 7.22, "HSE06-D3(BJ)": 7.97}}]}, "structures": {"about": "Positions in Å of the reacting groups and the atoms that hold them, with the vacuum along +z. The minima and saddles are r²SCAN+rVV10's. The slab is periodic in its plane, so two bonded atoms may be printed a cell apart.", "the path's start": "As43 3.99 9.86 14.02; Ga49 4.09 11.39 15.91; As55 6.02 12.83 15.81; As59 1.98 12.59 16.01; O61 4.67 10.43 17.47; H62 5.65 10.31 17.64; Br97 2.43 9.16 19.01; H98 4.02 9.94 18.08", "the saddle": "As43 4.00 9.87 14.04; Ga49 4.08 11.25 16.06; As55 5.98 12.78 15.85; As59 2.00 12.56 16.00; O61 5.08 10.07 17.30; H62 6.07 10.20 17.54; Br97 2.40 10.09 18.49; H98 4.49 9.90 18.07", "the path's end": "As43 4.00 9.89 14.01; Ga49 3.98 11.31 15.99; As55 6.03 12.62 15.96; As59 1.98 12.68 15.91; O61 6.78 8.55 18.82; H62 7.40 9.20 18.41; Br97 3.73 10.06 17.99; H98 6.02 9.08 19.08"}, "notes_on_the_results": {"doubts": ["At the path's start Br97–H98 parted already. No saddle was located for that, and one may lie higher."]}, "run_times": ["search for the step's paths with the learned potential PET-MAD and D3(BJ) (98 atoms): 1,271 s on 16 vCPUs (Intel Xeon).", "starts for a second search with the learned potential PET-MAD and D3(BJ) (98 atoms): 419 s on 8 vCPUs (AMD EPYC).", "searches for saddles and their ends with a learned potential, and not DFT (98 atoms): 44 s on one shared H100.", "single points on a second search's paths with the learned potential PET-MAD and D3(BJ) (98 atoms): 75 s on 4 vCPUs (AMD EPYC).", "r²SCAN+rVV10 relaxation, with the learned potential PET-MAD choosing the steps, 5 runs (95 to 96 atoms): 68 to 143 s each on 16 vCPUs (AMD EPYC, Intel Xeon, Intel Xeon 6975P-C).", "r²SCAN+rVV10 single point, with a search for lower electronic states, 8 runs (95 to 98 atoms): 169 to 419 s each on 16 vCPUs (AMD EPYC, Intel Xeon, Intel Xeon 6975P-C).", "r²SCAN+rVV10 relaxation of a molecule in the DFT code, with the learned potential PET-MAD choosing the steps, 2 runs (2 to 3 atoms): 13 to 15 s each on 8 vCPUs (AMD EPYC).", "r²SCAN+rVV10 single point of a molecule in the DFT code, with a search for lower electronic states, 2 runs (2 to 3 atoms): 12 to 16 s each on 8 vCPUs (AMD EPYC).", "r²SCAN+rVV10 search for saddles and their ends in the DFT code, with the learned potential PET-MAD choosing the steps (98 atoms): 3,767 s on 16 vCPUs (Intel Xeon 6975P-C).", "search for the lowest product with the learned potential PET-MAD and D3(BJ) (98 atoms): 307 s on 16 vCPUs (AMD EPYC).", "first guesses at the step's saddles with the learned potential PET-MAD and D3(BJ) (98 atoms): 184 s on 16 vCPUs (Intel Xeon).", "relaxations with a learned potential, and not DFT (95 atoms): 16 s on one shared H100.", "checks of the proposed structures with the learned potential PET-MAD and D3(BJ) (98 atoms): 17 s on 8 vCPUs (Intel Xeon).", "relaxations with the learned potential PET-MAD and D3(BJ) (95 atoms): 25 s on 8 vCPUs (Intel Xeon).", "rev-vdW-DF2 single point of a molecule in the DFT code, with a search for lower electronic states, 2 runs (2 to 3 atoms): 11 to 18 s each on 8 vCPUs (AMD EPYC).", "RPBE single point of a molecule in the DFT code, with a search for lower electronic states, 2 runs (2 to 3 atoms): 6 to 13 s each on 8 vCPUs (AMD EPYC).", "HSE06-D3(BJ) single point of a molecule in the DFT code, with a search for lower electronic states, 2 runs (2 to 3 atoms): 13 to 20 s each on 8 vCPUs (AMD EPYC).", "ωB97M-V single point of a molecule in the DFT code, with a search for lower electronic states, 2 runs (2 to 3 atoms): 33 to 62 s each on 8 vCPUs (AMD EPYC).", "rev-vdW-DF2 single point, with a search for lower electronic states (96 atoms): 194 s on 16 vCPUs (Intel Xeon).", "RPBE single point, with a search for lower electronic states (96 atoms): 109 s on 16 vCPUs (AMD EPYC).", "HSE06-D3(BJ) single point, with a search for lower electronic states (96 atoms): 1,462 s on 16 vCPUs (Intel Xeon).", "a run of the DFT code that needed more memory, 2 runs (95 to 96 atoms): 1,015 to 1,102 s each on 16 vCPUs (AMD EPYC).", "ωB97M-V single point, with a search for lower electronic states (96 atoms): 3,414 s on 32 vCPUs (Intel Xeon).", "rev-vdW-DF2 single points on 4 structures in the DFT code, with a search for lower electronic states (98 atoms): 866 s on 16 vCPUs (Intel Xeon).", "RPBE single points on 4 structures in the DFT code, with a search for lower electronic states (98 atoms): 688 s on 16 vCPUs (Intel Xeon 6975P-C).", "HSE06-D3(BJ) single points on 4 structures in the DFT code, with a search for lower electronic states (98 atoms): 5,276 s on 16 vCPUs (Intel Xeon).", "ωB97M-V single points on 4 structures in the DFT code, with a search for lower electronic states (98 atoms): 305 s on one H100.", "r²SCAN+rVV10 force constants by finite differences in the DFT code, 5 runs (95 to 98 atoms): 1,474 to 3,292 s each on 16 vCPUs (AMD EPYC 9755, Intel Xeon).", "r²SCAN+rVV10 force constants by finite differences in the DFT code, 2 runs (2 to 3 atoms): 20 to 143 s each on 8 vCPUs (AMD EPYC, Intel Xeon)."]}